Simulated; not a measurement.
{"formula": "YInTe2", "space_group": "Pmmn", "property": "orbital make-up of the electronic states", "method": {"name": "r²SCAN+rVV10, with Löwdin's projections of the states", "program": "our DFT code", "known_error": "In our tests on 61 crystals, our DFT code and VASP agreed within 0.05 eV on a centre and 1 point on a share nine times in ten, but another choice of orbitals often changes a share by 10 to 60% of itself, and typically moves a centre by 0.1 eV, or by 0.3 for an early metal's d and 0.7 for a metal's p."}, "notes": ["Our DFT code projects the states on free atoms' orbitals, made orthogonal by Löwdin's method, and our own script averages over energy, so counts and shares are approximate.", "A shell's centre is the mean energy of the middle 80% of its filled states, over all its element's atoms, and its marks are the means around their 10% and 90% points. Its count includes its share of the bonds, so a formally empty shell has one too.", "Energies are from the valence-band top, and states are counted down to −17 eV. A shell may have gaps between its marks, so its centre is a mean and needn't be a level. Weight in a distant band can pull a mark far out, and the centre too.", "The shares of the highest filled and the lowest empty state are means over any states that are degenerate with them. Those within 0.3 eV can differ, since a flatter band nearby can outweigh that state.", "The rest of the states lies in shells that aren't named, such as most elements' outer s, or in no orbital, as between the atoms. Most metals' empty p shells aren't projected on, so their neighbours' counts and shares take in part of that weight.", "The d shell of Y is wide enough to take in part of the neighbours' states, so its weight in the filled states can be too high.", "These states are calculated without spin–orbit coupling, which would split In 5p and Te 5p."], "caution": "The crystal's structure or ground state is in some doubt; see the notes after the results.", "values": {"filled_shells": {"Y 4d": {"electrons_per_atom": 1.9, "centre_eV": null, "lower_mark_eV": null, "upper_mark_eV": -1.1}, "In 5s": {"electrons_per_atom": 1.9, "centre_eV": -3.78, "lower_mark_eV": -6.2, "upper_mark_eV": -0.7}, "In 5p": {"electrons_per_atom": 1.2, "centre_eV": null, "lower_mark_eV": null, "upper_mark_eV": -2.0}, "Te 5s": {"electrons_per_atom": 1.7, "centre_eV": -11.59, "lower_mark_eV": -12.0, "upper_mark_eV": -10.1}, "Te 5p": {"electrons_per_atom": 4.5, "centre_eV": -3.18, "lower_mark_eV": -5.0, "upper_mark_eV": -1.7}}, "shares_within_0.3_eV_of_the_valence_band_top_percent": {"Te 5p": 40, "In 5s": 33, "Y 4d": 20, "Te 5s": 2, "In 5p": 2, "the rest": 3}, "shares_within_0.3_eV_of_the_conduction_band_bottom_percent": {"Y 4d": 83, "Te 5p": 8, "In 5p": 3, "the rest": 6}, "shares_of_the_highest_filled_state_percent": {"Te 5p": 55, "In 5s": 30, "Y 4d": 9, "Te 5s": 1, "In 5p": 1, "the rest": 3}, "shares_of_the_lowest_empty_state_percent": {"Y 4d": 84, "Te 5p": 6, "In 5p": 4, "the rest": 6}}, "structure": {"origin_choice": 2, "cell": {"a": 4.325, "b": 6.375, "c": 9.562}, "sites": [["Y", "2a", 0.25, 0.25, 0.1175], ["In", "2a", 0.25, 0.25, 0.6057], ["Te", "2b", 0.25, 0.75, 0.1164], ["Te", "2b", 0.25, 0.75, 0.6624]], "relaxed_in": "r²SCAN+rVV10", "starting_structure": "a calculated one from the Alexandria database"}, "ground_state": {"method": "r²SCAN+rVV10", "program": "our DFT code", "energy_above_hull_meV_per_atom": 61, "magnetic_order": "none"}, "notes_on_the_results": {"notes": ["Part of Y 4d lies far down, among the s bands, which pull its lower mark down to −9.6 eV, and can pull its centre too, which comes out at −3.50 eV, so neither is given as a value.", "Part of In 5p lies far down, among the s bands, which pull its lower mark down to −11.6 eV, and can pull its centre too, which comes out at −4.87 eV, so neither is given as a value.", "The remaining notes are on the crystal's structure and ground state.", "Another structure of this formula, one built by analogy with a form of TlYTe₂, in space group R-3m, lies 42 meV per atom below the crystal.", "In r²SCAN+rVV10, a gap as narrow as this crystal's is often half the real one, or less."]}, "run_times": {"this_property": ["Our DFT code, r²SCAN+rVV10 single point with density of states (8 atoms, 105 k-points, 702-point k-mesh for the density of states): 26 s on 16 vCPUs (Intel Xeon)."]}}